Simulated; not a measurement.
{"formula": "Ba2ZnSnSe5", "space_group": "Cmc2_1", "property": "effective masses", "method": {"name": "r²SCAN+rVV10 without spin–orbit coupling or phonons, as the bare bands' conductivity masses, averaged over each edge's carriers at 300 K", "program": "The DFT code and BoltzTraP2 26.3.1"}, "notes": ["A carrier's mass is the harmonic mean over directions.", "The distance to the next band is the least at one k-point, among the states within 0.1 eV of the edge.", "A density-of-states mass gives the effective density of states at 300 K, and can lie under the conductivity mass where a band isn't parabolic.", "Spin–orbit coupling on its heavy atoms can change the masses markedly."], "caution": "Some of these results are doubtful; see the notes after them.", "values": {"electron_mass_mₑ": 0.25, "electron_masses_by_direction_mₑ": {"along a": 0.22, "along c": 0.26, "along b": 0.27}, "electron_density_of_states_mass_mₑ": 0.22, "effective_density_of_conduction_states_at_300_K_per_cm3": 2.6e+18, "conduction_bottom_at": "Γ", "distance_to_the_next_conduction_band_eV": 0.46, "hole_mass_mₑ": 0.68, "hole_masses_by_direction_mₑ": {"along c": 0.34, "along a": 1.3, "along b": 1.5}, "hole_density_of_states_mass_mₑ": 0.82, "effective_density_of_valence_states_at_300_K_per_cm3": 1.9e+19, "valence_top_at": "Γ", "distance_to_the_next_valence_band_eV": 0.07}, "structure": {"cell": {"a": 4.193, "b": 18.871, "c": 12.931}, "sites": [["Ba", "4a", 0, 0.1116, 0], ["Ba", "4a", 0, 0.1261, 0.3857], ["Zn", "4a", 0, 0.4348, 0.2581], ["Sn", "4a", 0, 0.2134, 0.6723], ["Se", "4a", 0, 0.0699, 0.6553], ["Se", "4a", 0, 0.2823, 0.0326], ["Se", "4a", 0, 0.3029, 0.3182], ["Se", "4a", 0, 0.3516, 0.6908], ["Se", "4a", 0, 0.501, 0.4144]], "relaxed_in": "r²SCAN+rVV10", "starting_structure": "a calculated one from the Alexandria database"}, "ground_state": {"method": "r²SCAN+rVV10", "program": "dft", "energy_above_hull_meV_per_atom": 52, "magnetic_order": "none"}, "notes_on_the_results": {"notes": ["The gap of these bands, 0.29 eV, is well under HSE06's with spin–orbit coupling, 0.64, so a light band's mass is probably too light.", "The remaining notes are on the crystal's structure and ground state.", "In r²SCAN+rVV10, a gap as narrow as this crystal's is often half the real one, or less."], "on_the_method": {"known_error": "These bands' gap is far from HSE06's, which our tests don't cover, and a light band's mass can then be off by a factor of two or more."}}, "run_times": {"this_property": ["r²SCAN+rVV10 single point with band energies, 6 runs (18 atoms, 80 k-points): from 27 s (bands at 28 k-points) to 84 s (bands at 320 k-points) on 16 vCPUs (AMD EPYC), summing to 5.9 min.", "BoltzTraP2, band interpolation and Boltzmann transport (18 atoms, 6 bands, 358 irreducible k-points): 10 s on 4 vCPUs (AMD EPYC).", "Together these used 95 vCPU-minutes."]}}